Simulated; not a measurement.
{"material": "amorphous SiO₂/largely crystalline HfO₂ with an oxide layer of 75% Li and 25% Th", "family": "dipole layers between amorphous silica and largely crystalline hafnia", "design": {"dopant": "Th", "codopant": "Li", "share": 75}, "added_cations_1e14_per_cm2": {"Li": 5.44, "Th": 1.81}, "method": "Learned potentials made this structure. NEP89 quenched the two films, and PET-MAD relaxed them, and then, with every mass set to 25 u, melted the middle of the stack at 5000 K, held it at 3200 K for 4.5 ps, cooled it to 1400 K in 9 ps and then to 100 K, and relaxed it. r²SCAN at 500 eV (PAW, Γ point, dipole correction) then relaxed it for up to 12 steps, towards 0.12 eV/Å. Atoms tagged 0 stayed where the potentials put them, and those tagged 2 moved as one body. The undoped stacks' and crystalline oxides' values were calculated beforehand in the DFT code, with the same PAW files. A threshold shift is the vacuum step of a blank, which is the same stack with a layer of HfO₂, less this stack's.", "check_against_measurements": "This method missed its check: for six elements, differences between mean shifts were 0.32 V off, where 0.25 was allowed and predicting no change gives 0.44. That supports a large change's direction, and not its size. The other quantities are unchecked. No measured shift was compared for Li. No measured shift was compared for Th.", "limits": "There is no silicon channel, gate metal or fixed charge, and the layer was put at the interface by hand. The potentials have no explicit long-range electrostatics. PET-MAD's energies favour large dipoles more than r²SCAN's do, so it probably exaggerates differences between layers. The slab's free faces can set its gap. The melt's height is fixed by an assumed volume for each oxide, which the added thickness mostly repeats.", "note": "This is one small glass. Its step scatters from glass to glass by 0.6 to 1.2 V, depending on the layer, so only the mean of many is a prediction. A state's shares are as the DFT code divides it among the atoms, and another division would give other shares.", "zero_of_the_shifts": "The blank only adds HfO₂ to HfO₂, which should shift nothing, yet its vacuum step lies 0.26 ± 0.05 V from that of the stack with no layer, for an unknown cause. So the zero of these shifts is unsure by about that much, and those from the blank were mostly more negative than the measured ones.", "threshold_shift_of_all_cells_V": {"mean": -0.895, "standard_error": 0.072, "cells": 128, "mean_from_the_stack_with_no_layer": -0.631}, "r2SCAN": {"vacuum_step_hafnia_less_silica_eV": -1.152, "slab_gap_eV": 4.034, "highest_filled_state_shares": {"Si": 0.03, "O": 0.94, "Hf": 0.0, "Li": 0.02, "Th": 0.01}, "lowest_empty_state_shares": {"Si": 0.01, "O": 0.47, "Hf": 0.3, "Li": 0.03, "Th": 0.19}, "threshold_shift_V": -0.626, "largest_force_left_eV_per_angstrom": 0.107, "dopants": {"Li": {"effective_coordination_number": 3.29, "oxygen_bond_angstrom": 2.009, "share_of_its_oxygens_on_Si": 0.47, "share_of_its_oxygens_on_Hf": 0.74}, "Th": {"effective_coordination_number": 5.02, "oxygen_bond_angstrom": 2.307, "share_of_its_oxygens_on_Si": 0.36, "share_of_its_oxygens_on_Hf": 0.82}}, "Si_O_Si_bridges": 43, "oxygens_on_one_Si": 10, "O_O_bonds": 0}, "structure_from_the_learned_potentials": {"cell_angstrom": [10.5, 10.5, 28.0], "elements": "Si O O Si O O O O O O O O O O Si O O O O Si O Si O Si O O O Si O O Si O Si Si O O O O O Si O O Si Si Si Si Si O O O O O O Si Si O O O Si Si Si Si O O O O O O Si Si O O O O O Hf O O Hf Hf O O O Hf Hf O Hf O Hf O O Hf O O O O O O O O O O Hf Hf O Hf O Hf Hf Hf O O Hf O O O O O O O O Hf O O O O O O Hf O O Hf O Hf Hf O Hf O Hf Hf Hf O O O Li O O Li Th Li O Li Th Li O O Li O O", "tags": "011000001100101101111111010100100110011011101011111001101100001100000110122221121212221222111222221221211121111121112211121121211222111122212122111111111111111", "positions_angstrom": [[5.218, 5.362, 8.028], [0.971, 6.11, 11.482], [8.046, 3.649, 9.325], [4.324, 3.213, 6.139], [1.137, 1.319, 5.954], [6.629, 0.207, 6.157], [0.399, 10.289, 8.109], [4.559, 6.758, 7.469], [1.833, 5.566, 8.972], [4.061, 1.904, 11.835], [2.836, 3.386, 5.497], [2.194, 7.564, 6.685], [0.999, 8.167, 9.801], [7.838, 1.337, 8.274], [1.611, 3.935, 9.094], [9.084, 5.866, 10.194], [4.456, 1.588, 6.268], [9.097, 9.183, 9.842], [8.973, 7.675, 12.079], [10.142, 1.282, 11.791], [5.404, 5.358, 9.648], [4.075, 10.138, 9.368], [2.959, 0.761, 9.694], [5.727, 2.045, 12.073], [0.028, 6.51, 5.536], [9.922, 10.166, 12.166], [10.154, 7.907, 7.69], [1.693, 6.738, 10.16], [5.563, 3.87, 5.263], [4.366, 4.037, 7.561], [2.735, 1.831, 10.897], [4.326, 9.26, 6.316], [7.028, 4.199, 5.964], [9.266, 4.68, 9.104], [9.315, 5.22, 12.984], [3.38, 8.829, 8.681], [7.637, 2.713, 6.173], [4.792, 9.924, 10.799], [5.28, 8.654, 13.069], [1.472, 2.885, 6.233], [4.414, 8.184, 15.443], [7.326, 9.643, 11.669], [5.849, 9.007, 11.584], [0.607, 7.782, 6.366], [5.685, 6.107, 11.066], [0.201, 0.11, 6.487], [8.846, 9.155, 11.449], [5.899, 3.513, 12.775], [1.344, 1.319, 11.66], [5.832, 2.275, 17.909], [3.44, 10.358, 14.19], [1.792, 2.91, 7.825], [9.182, 0.542, 6.176], [8.69, 6.103, 11.77], [7.912, 2.071, 9.713], [9.522, 5.233, 7.586], [6.592, 1.948, 10.667], [2.511, 3.312, 10.28], [10.381, 8.952, 8.922], [7.81, 1.194, 6.672], [5.103, 0.162, 6.709], [3.623, 8.076, 7.255], [0.064, 3.813, 9.568], [9.261, 1.484, 10.424], [5.194, 0.178, 8.317], [0.514, 9.245, 5.652], [6.644, 5.122, 7.26], [0.252, 3.848, 5.76], [9.777, 5.136, 5.999], [3.962, 8.856, 14.02], [4.684, 5.824, 12.346], [8.309, 4.967, 5.277], [8.705, 9.654, 16.78], [5.488, 8.424, 20.913], [5.489, 5.705, 20.728], [1.991, 6.959, 22.31], [1.99, 5.706, 20.728], [7.682, 6.476, 15.087], [9.318, 5.226, 15.048], [5.486, 1.704, 22.302], [6.532, 7.361, 17.928], [3.736, 0.411, 22.666], [3.627, 6.567, 17.705], [7.237, 9.542, 21.198], [0.238, 4.297, 21.216], [1.985, 3.179, 20.92], [2.431, 7.317, 16.159], [7.234, 2.851, 22.736], [8.984, 1.704, 22.304], [8.987, 3.182, 20.923], [0.124, 3.47, 15.43], [4.026, 3.126, 17.322], [5.608, 10.202, 16.722], [7.237, 8.106, 22.732], [1.981, 0.455, 20.715], [8.992, 5.71, 20.734], [8.984, 0.457, 20.715], [1.99, 8.426, 20.912], [0.81, 5.998, 15.122], [0.235, 2.85, 22.737], [5.486, 0.453, 20.714], [7.1, 4.656, 18.998], [3.737, 4.294, 21.208], [1.97, 10.359, 18.389], [0.312, 4.386, 19.079], [5.445, 5.898, 18.57], [3.739, 8.107, 22.731], [2.017, 5.508, 18.647], [7.341, 3.586, 17.27], [0.017, 3.181, 17.445], [7.577, 3.738, 15.197], [3.846, 4.384, 19.057], [5.488, 6.958, 22.311], [0.195, 9.586, 19.083], [5.535, 4.674, 16.859], [3.42, 1.292, 17.775], [7.234, 0.409, 22.671], [3.741, 5.662, 22.683], [6.172, 1.082, 13.256], [7.225, 10.081, 19.031], [3.836, 3.112, 15.306], [3.738, 9.542, 21.194], [8.688, 2.149, 17.782], [5.928, 7.658, 10.702], [7.238, 5.663, 22.688], [7.091, 5.729, 11.845], [8.988, 8.428, 20.92], [0.574, 1.304, 17.881], [9.111, 0.182, 18.396], [5.488, 3.178, 20.917], [0.246, 5.663, 22.692], [1.984, 1.704, 22.303], [2.061, 3.972, 17.188], [5.379, 0.369, 18.548], [2.018, 4.212, 14.965], [2.595, 8.02, 13.603], [0.239, 9.544, 21.196], [0.233, 0.409, 22.672], [8.99, 6.961, 22.317], [2.657, 6.178, 12.641], [7.237, 4.296, 21.214], [3.795, 9.665, 19.11], [3.735, 2.852, 22.732], [0.242, 8.107, 22.73], [1.804, 10.145, 13.119], [3.387, 5.761, 14.83], [2.019, 4.254, 13.039], [0.202, 3.997, 12.357], [5.725, 4.941, 14.35], [4.452, 1.387, 14.108], [9.684, 2.32, 12.874], [7.915, 2.203, 13.733], [6.924, 8.538, 16.15], [9.015, 5.621, 18.852], [3.145, 6.981, 10.811], [9.072, 4.748, 17.1], [3.774, 10.142, 16.114], [2.176, 9.24, 16.757], [1.11, 6.824, 17.606]]}, "structure_after_r2SCAN": {"cell_angstrom": [10.5, 10.5, 28.0], "elements": "Si O O Si O O O O O O O O O O Si O O O O Si O Si O Si O O O Si O O Si O Si Si O O O O O Si O O Si Si Si Si Si O O O O O O Si Si O O O Si Si Si Si O O O O O O Si Si O O O O O Hf O O Hf Hf O O O Hf Hf O Hf O Hf O O Hf O O O O O O O O O O Hf Hf O Hf O Hf Hf Hf O O Hf O O O O O O O O Hf O O O O O O Hf O O Hf O Hf Hf O Hf O Hf Hf Hf O O O Li O O Li Th Li O Li Th Li O O Li O O", "tags": "011000001100101101111111010100100110011011101011111001101100001100000110122221121212221222111222221221211121111121112211121121211222111122212122111111111111111", "positions_angstrom": [[5.218, 5.362, 8.028], [0.97, 6.091, 11.412], [8.068, 3.653, 9.343], [4.324, 3.213, 6.139], [1.137, 1.319, 5.954], [6.629, 0.207, 6.157], [0.399, 10.289, 8.109], [4.559, 6.758, 7.469], [1.833, 5.581, 8.904], [4.076, 1.899, 11.789], [2.836, 3.386, 5.497], [2.194, 7.564, 6.685], [1.007, 8.183, 9.797], [7.838, 1.337, 8.274], [1.62, 3.955, 9.074], [9.055, 5.927, 10.121], [4.456, 1.588, 6.268], [9.087, 9.172, 9.824], [9.027, 7.688, 12.071], [10.173, 1.284, 11.744], [5.424, 5.332, 9.635], [4.068, 10.144, 9.355], [2.96, 0.773, 9.66], [5.744, 2.054, 11.988], [0.028, 6.51, 5.536], [9.953, 10.169, 12.136], [10.154, 7.907, 7.69], [1.7, 6.742, 10.109], [5.563, 3.87, 5.263], [4.366, 4.037, 7.561], [2.748, 1.852, 10.855], [4.326, 9.26, 6.316], [7.028, 4.199, 5.964], [9.275, 4.691, 9.1], [9.347, 5.156, 12.822], [3.38, 8.829, 8.681], [7.637, 2.713, 6.173], [4.785, 9.925, 10.786], [5.352, 8.58, 12.975], [1.472, 2.885, 6.233], [4.528, 8.012, 15.294], [7.35, 9.639, 11.65], [5.88, 9.001, 11.497], [0.607, 7.782, 6.366], [5.706, 6.144, 11.007], [0.201, 0.11, 6.487], [8.871, 9.161, 11.43], [5.955, 3.547, 12.582], [1.363, 1.33, 11.612], [5.923, 2.111, 17.687], [3.517, 10.252, 14.082], [1.792, 2.91, 7.825], [9.182, 0.542, 6.176], [8.715, 6.132, 11.706], [7.94, 2.067, 9.698], [9.522, 5.233, 7.586], [6.597, 1.892, 10.592], [2.553, 3.334, 10.229], [10.381, 8.952, 8.922], [7.81, 1.194, 6.672], [5.103, 0.162, 6.709], [3.623, 8.076, 7.255], [0.085, 3.855, 9.602], [9.297, 1.467, 10.374], [5.194, 0.178, 8.317], [0.514, 9.245, 5.652], [6.644, 5.122, 7.26], [0.252, 3.848, 5.76], [9.777, 5.136, 5.999], [4.033, 8.748, 13.926], [4.703, 5.848, 12.27], [8.309, 4.967, 5.277], [8.861, 9.51, 16.528], [5.589, 8.244, 20.664], [5.59, 5.525, 20.479], [2.092, 6.779, 22.061], [2.091, 5.526, 20.479], [7.756, 6.349, 14.902], [9.421, 5.07, 14.872], [5.587, 1.524, 22.053], [6.615, 7.174, 17.673], [3.837, 0.231, 22.417], [3.706, 6.397, 17.5], [7.338, 9.362, 20.95], [0.339, 4.116, 20.967], [2.086, 2.999, 20.671], [2.499, 7.17, 15.962], [7.336, 2.671, 22.487], [9.086, 1.524, 22.055], [9.089, 3.002, 20.674], [0.208, 3.331, 15.228], [4.109, 2.946, 17.092], [5.72, 10.069, 16.48], [7.338, 7.926, 22.483], [2.082, 0.275, 20.466], [9.093, 5.53, 20.486], [9.086, 0.277, 20.466], [2.091, 8.246, 20.663], [0.891, 5.857, 14.884], [0.337, 2.67, 22.488], [5.587, 0.273, 20.465], [7.194, 4.483, 18.764], [3.839, 4.114, 20.96], [2.061, 10.197, 18.17], [0.405, 4.199, 18.85], [5.531, 5.729, 18.334], [3.84, 7.927, 22.482], [2.108, 5.325, 18.408], [7.426, 3.414, 17.056], [0.099, 3.008, 17.229], [7.658, 3.628, 14.989], [3.94, 4.194, 18.819], [5.59, 6.778, 22.062], [0.293, 9.409, 18.844], [5.614, 4.504, 16.629], [3.52, 1.108, 17.519], [7.336, 0.229, 22.422], [3.842, 5.482, 22.434], [6.196, 1.112, 13.181], [7.329, 9.896, 18.772], [3.878, 2.927, 15.093], [3.84, 9.362, 20.946], [8.776, 1.978, 17.532], [5.953, 7.681, 10.571], [7.34, 5.482, 22.44], [7.105, 5.82, 11.829], [9.09, 8.248, 20.672], [0.665, 1.137, 17.654], [9.224, 0.021, 18.152], [5.589, 2.998, 20.668], [0.347, 5.483, 22.443], [2.086, 1.524, 22.054], [2.146, 3.792, 16.967], [5.489, 0.206, 18.312], [2.107, 4.03, 14.764], [2.634, 7.931, 13.557], [0.341, 9.364, 20.948], [0.334, 0.229, 22.423], [9.092, 6.781, 22.068], [2.664, 6.098, 12.563], [7.339, 4.116, 20.965], [3.902, 9.497, 18.864], [3.837, 2.672, 22.483], [0.344, 7.927, 22.482], [1.822, 10.038, 13.116], [3.444, 5.607, 14.669], [2.065, 4.148, 12.846], [0.244, 4.008, 12.117], [5.852, 4.942, 14.196], [4.464, 1.323, 13.991], [9.689, 2.331, 12.8], [7.93, 2.172, 13.621], [7.047, 8.415, 15.946], [9.097, 5.472, 18.61], [3.154, 6.96, 10.752], [9.159, 4.594, 16.896], [3.855, 10.061, 15.982], [2.262, 9.088, 16.543], [1.178, 6.643, 17.39]]}, "run_times": ["melt and quench of 2 cells with the learned potential PET-MAD, 64 runs (159 atoms): 2,558 to 6,768 s each on 4 vCPUs (AMD EPYC, Intel Xeon).", "r²SCAN relaxation, 128 runs (159 atoms): 116 to 1,027 s each on 16 vCPUs (AMD EPYC, Intel Xeon).", "HSE06 single point, 4 runs (159 atoms): 545 to 753 s each on 16 vCPUs (Intel Xeon)."]}